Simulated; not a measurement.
{"series": "AlN with n Mg on cation sites and n Ge on cation sites, in a cell of 48 formula units, stress-free", "what_changes": "the number n", "about": "These values are gathered from the members' own records, and the series may have further members that aren't given here. A pair of members is compared in the methods that have both. The methods disagree on it if two put it in opposite orders, each by more than any stated margin, and it's otherwise too close to tell if one is within that margin. Signs are counted likewise. A percentage is null where the mean size is within the margin. Agreement between methods doesn't show that they're right.", "quantities": [{"quantity": "the rock salt phase's energy over the wurtzite phase's, in meV per formula unit", "methods_and_checks": ["DFT, from structures that the learned potential PET-MAD proposed. Each semilocal functional has its own relaxations, and any other method is a single point on those of r²SCAN+rVV10. Rock salt's cations are always quasi-random. The nearest checks against measurements follow, for r²SCAN+rVV10. The dopant's share past which rock salt is lower than wurtzite, against where it first appears in films: 33% off on 4 values (mark 25%). This missed our marks. It's 49% against 35 to 40% in AlScN, 37% against 58% in ZnMgO, and 19% against 30% in AlCrN."], "members": [{"member": "n = 0 (Al48N48)", "r²SCAN+rVV10": 300.9, "r²SCAN": 342.2, "PBEsol": 208.7, "LDA": 194.0, "HSE06": 290.4, "RPA@r²SCAN": 313.4}, {"member": "n = 2 (Al44Mg2Ge2N48)", "r²SCAN+rVV10": 322.1, "r²SCAN": 364.1, "PBEsol": 232.1, "LDA": 217.9, "HSE06": 316.5}, {"member": "n = 4 (Al40Mg4Ge4N48)", "r²SCAN+rVV10": 309.1, "r²SCAN": 351.9, "PBEsol": 223.3, "LDA": 208.7, "HSE06": 308.3}, {"member": "n = 6 (Al36Mg6Ge6N48)", "r²SCAN+rVV10": 317.0, "r²SCAN": 360.5, "PBEsol": 233.6, "LDA": 218.6, "HSE06": 321.6}, {"member": "n = 8 (Al32Mg8Ge8N48)", "r²SCAN+rVV10": 331.5, "r²SCAN": 375.8, "PBEsol": 250.6, "LDA": 235.6, "HSE06": 341.7}, {"member": "n = 12 (Al24Mg12Ge12N48)", "r²SCAN+rVV10": 334.6, "r²SCAN": 380.0, "PBEsol": 260.2, "LDA": 245.2, "HSE06": 355.0}], "agreement": {"margin": 2.0, "all methods": {"on_each_member's_sign": {"agree": 6, "disagree": 0}, "on_each_pair's_order": {"agree": 14, "disagree": 1}}, "r²SCAN against r²SCAN+rVV10": {"on_each_member's_sign": {"agree": 6, "disagree": 0}, "on_each_pair's_order": {"agree": 15, "disagree": 0}, "mean_difference": 43.2, "mean_absolute_difference_as_percent_of_the_mean_size": 13.5, "mean_absolute_difference_in_changes_between_members_as_percent_of_their_mean_size": 11.7}, "PBEsol against r²SCAN+rVV10": {"on_each_member's_sign": {"agree": 6, "disagree": 0}, "on_each_pair's_order": {"agree": 14, "disagree": 0, "too_close_to_tell": 1}, "mean_difference": -84.5, "mean_absolute_difference_as_percent_of_the_mean_size": 26.5, "mean_absolute_difference_in_changes_between_members_as_percent_of_their_mean_size": 49.3}, "LDA against r²SCAN+rVV10": {"on_each_member's_sign": {"agree": 6, "disagree": 0}, "on_each_pair's_order": {"agree": 14, "disagree": 0, "too_close_to_tell": 1}, "mean_difference": -99.2, "mean_absolute_difference_as_percent_of_the_mean_size": 31.1, "mean_absolute_difference_in_changes_between_members_as_percent_of_their_mean_size": 47.5}, "HSE06 against r²SCAN+rVV10": {"on_each_member's_sign": {"agree": 6, "disagree": 0}, "on_each_pair's_order": {"agree": 14, "disagree": 1}, "mean_difference": 3.05, "mean_absolute_difference_as_percent_of_the_mean_size": 2.7, "mean_absolute_difference_in_changes_between_members_as_percent_of_their_mean_size": 86.1}}}, {"quantity": "the wurtzite phase's gap, in eV", "methods_and_checks": ["DFT, from structures that the learned potential PET-MAD proposed. Each semilocal functional has its own relaxations, and any other method is a single point on those of r²SCAN+rVV10. The gap counts a defect's level. The nearest checks against measurements follow. The HSE06 gap, against AlScN, AlBN, AlYN and ZnMgO films: 12% off on 13 values (mark 10%); the changes are 39% off; 7 of 8 go the right way. This missed our marks."], "members": [{"member": "n = 0 (Al48N48)", "r²SCAN+rVV10": 4.89, "r²SCAN": 4.9, "PBEsol": 4.11, "LDA": 4.42, "HSE06": 5.63, "G₀W₀@r²SCAN": 6.42}, {"member": "n = 2 (Al44Mg2Ge2N48)", "r²SCAN+rVV10": 4.33, "r²SCAN": 4.34, "PBEsol": 3.62, "LDA": 3.88, "HSE06": 5.14}, {"member": "n = 4 (Al40Mg4Ge4N48)", "r²SCAN+rVV10": 3.54, "r²SCAN": 3.54, "PBEsol": 2.91, "LDA": 3.12, "HSE06": 4.41}, {"member": "n = 6 (Al36Mg6Ge6N48)", "r²SCAN+rVV10": 2.84, "r²SCAN": 2.82, "PBEsol": 2.26, "LDA": 2.46, "HSE06": 3.71}, {"member": "n = 8 (Al32Mg8Ge8N48)", "r²SCAN+rVV10": 2.66, "r²SCAN": 2.65, "PBEsol": 2.09, "LDA": 2.29, "HSE06": 3.54}, {"member": "n = 12 (Al24Mg12Ge12N48)", "r²SCAN+rVV10": 2.23, "r²SCAN": 2.22, "PBEsol": 1.72, "LDA": 1.91, "HSE06": 3.09}], "agreement": {"margin": 0.03, "all methods": {"on_each_member's_sign": {"agree": 6, "disagree": 0}, "on_each_pair's_order": {"agree": 15, "disagree": 0}}, "r²SCAN against r²SCAN+rVV10": {"on_each_member's_sign": {"agree": 6, "disagree": 0}, "on_each_pair's_order": {"agree": 15, "disagree": 0}, "mean_difference": -0.00333, "mean_absolute_difference_as_percent_of_the_mean_size": 0.3, "mean_absolute_difference_in_changes_between_members_as_percent_of_their_mean_size": 1.2}, "PBEsol against r²SCAN+rVV10": {"on_each_member's_sign": {"agree": 6, "disagree": 0}, "on_each_pair's_order": {"agree": 15, "disagree": 0}, "mean_difference": -0.63, "mean_absolute_difference_as_percent_of_the_mean_size": 18.4, "mean_absolute_difference_in_changes_between_members_as_percent_of_their_mean_size": 9.6}, "LDA against r²SCAN+rVV10": {"on_each_member's_sign": {"agree": 6, "disagree": 0}, "on_each_pair's_order": {"agree": 15, "disagree": 0}, "mean_difference": -0.402, "mean_absolute_difference_as_percent_of_the_mean_size": 11.8, "mean_absolute_difference_in_changes_between_members_as_percent_of_their_mean_size": 5.4}, "HSE06 against r²SCAN+rVV10": {"on_each_member's_sign": {"agree": 6, "disagree": 0}, "on_each_pair's_order": {"agree": 15, "disagree": 0}, "mean_difference": 0.838, "mean_absolute_difference_as_percent_of_the_mean_size": 24.5, "mean_absolute_difference_in_changes_between_members_as_percent_of_their_mean_size": 4.7}}}, {"quantity": "the barrier to uniform reversal by the layered hexagonal structure, in meV per formula unit", "methods_and_checks": ["DFT, from structures that the learned potential PET-MAD proposed. Each semilocal functional has its own relaxations, and any other method is a single point on those of r²SCAN+rVV10. A barrier is its top over the starting state, so it leaves out the larger climb from any lower structure on the way. Barriers have no measured values. The nearest checks against measurements follow, for r²SCAN+rVV10. The steepest slope of a uniform reversal's energy against its polarisation, in stress-free cells, against alloy films' coercive fields: 4.0 times as large on 9 values (mark 50%). This missed our marks. In clamped AlScN it's 6 times. Films switch by nuclei and moving walls. That slope's relative changes, against those of coercive fields: the changes are 39% off; 12 of 14 go the right way. This met our marks."], "members": [{"member": "n = 0 (Al48N48)", "r²SCAN+rVV10": 226.2, "r²SCAN": 234.8, "PBEsol": 194.5, "LDA": 194.1, "HSE06": 223.6, "RPA@r²SCAN": 243.0}, {"member": "n = 2 (Al44Mg2Ge2N48)", "r²SCAN+rVV10": 233.7, "r²SCAN": 242.7, "PBEsol": 201.7, "LDA": 201.1, "HSE06": 231.9}, {"member": "n = 4 (Al40Mg4Ge4N48)", "r²SCAN+rVV10": 228.0, "r²SCAN": 237.4, "PBEsol": 196.7, "LDA": 195.4, "HSE06": 226.9}, {"member": "n = 6 (Al36Mg6Ge6N48)", "r²SCAN+rVV10": 234.9, "r²SCAN": 244.9, "PBEsol": 203.2, "LDA": 201.6, "HSE06": 234.9}, {"member": "n = 8 (Al32Mg8Ge8N48)", "r²SCAN+rVV10": 251.2, "r²SCAN": 261.7, "PBEsol": 218.5, "LDA": 216.8, "HSE06": 252.8}, {"member": "n = 12 (Al24Mg12Ge12N48)", "r²SCAN+rVV10": 265.3, "r²SCAN": 276.1, "PBEsol": 232.5, "LDA": 230.9, "HSE06": 269.2}], "agreement": {"margin": 2.0, "all methods": {"on_each_member's_sign": {"agree": 6, "disagree": 0}, "on_each_pair's_order": {"agree": 13, "disagree": 0, "too_close_to_tell": 2}}, "r²SCAN against r²SCAN+rVV10": {"on_each_member's_sign": {"agree": 6, "disagree": 0}, "on_each_pair's_order": {"agree": 13, "disagree": 0, "too_close_to_tell": 2}, "mean_difference": 9.72, "mean_absolute_difference_as_percent_of_the_mean_size": 4.1, "mean_absolute_difference_in_changes_between_members_as_percent_of_their_mean_size": 6.0}, "PBEsol against r²SCAN+rVV10": {"on_each_member's_sign": {"agree": 6, "disagree": 0}, "on_each_pair's_order": {"agree": 13, "disagree": 0, "too_close_to_tell": 2}, "mean_difference": -32.0, "mean_absolute_difference_as_percent_of_the_mean_size": 13.4, "mean_absolute_difference_in_changes_between_members_as_percent_of_their_mean_size": 4.1}, "LDA against r²SCAN+rVV10": {"on_each_member's_sign": {"agree": 6, "disagree": 0}, "on_each_pair's_order": {"agree": 13, "disagree": 0, "too_close_to_tell": 2}, "mean_difference": -33.2, "mean_absolute_difference_as_percent_of_the_mean_size": 13.9, "mean_absolute_difference_in_changes_between_members_as_percent_of_their_mean_size": 6.6}, "HSE06 against r²SCAN+rVV10": {"on_each_member's_sign": {"agree": 6, "disagree": 0}, "on_each_pair's_order": {"agree": 13, "disagree": 0, "too_close_to_tell": 2}, "mean_difference": 0.0, "mean_absolute_difference_as_percent_of_the_mean_size": 0.8, "mean_absolute_difference_in_changes_between_members_as_percent_of_their_mean_size": 16.4}}}, {"quantity": "the barrier on the lowest free path found, in meV per formula unit", "methods_and_checks": ["DFT, from structures that the learned potential PET-MAD proposed. Each semilocal functional has its own relaxations, and any other method is a single point on those of r²SCAN+rVV10. A barrier is its top over the starting state, so it leaves out the larger climb from any lower structure on the way. On a free path the rows of atoms needn't reverse in step, so its barrier depends on the cell's size. The main method is r²SCAN+rVV10. The other methods have only the saddle that is highest in the main one. Barriers have no measured values. The nearest checks against measurements follow, for r²SCAN+rVV10. The steepest slope of a uniform reversal's energy against its polarisation, in stress-free cells, against alloy films' coercive fields: 4.0 times as large on 9 values (mark 50%). This missed our marks. In clamped AlScN it's 6 times. Films switch by nuclei and moving walls. That slope's relative changes, against those of coercive fields: the changes are 39% off; 12 of 14 go the right way. This met our marks."], "members": [{"member": "n = 0 (Al48N48)", "r²SCAN+rVV10": 95.0, "r²SCAN": 91.4, "PBEsol": 92.5, "LDA": 96.0, "HSE06": 92.0}, {"member": "n = 2 (Al44Mg2Ge2N48)", "r²SCAN+rVV10": 91.2, "r²SCAN": 87.6, "PBEsol": 88.8, "LDA": 92.4, "HSE06": 87.9}, {"member": "n = 4 (Al40Mg4Ge4N48)", "r²SCAN+rVV10": 88.4, "r²SCAN": 85.0, "PBEsol": 85.3, "LDA": 88.7, "HSE06": 85.1}, {"member": "n = 6 (Al36Mg6Ge6N48)", "r²SCAN+rVV10": 81.4, "r²SCAN": 77.8, "PBEsol": 78.5, "LDA": 82.0, "HSE06": 77.5}, {"member": "n = 8 (Al32Mg8Ge8N48)", "r²SCAN+rVV10": 82.1, "r²SCAN": 78.9, "PBEsol": 79.3, "LDA": 82.4, "HSE06": 79.5}, {"member": "n = 12 (Al24Mg12Ge12N48)", "r²SCAN+rVV10": 93.4, "r²SCAN": 90.2, "PBEsol": 89.5, "LDA": 92.6, "HSE06": 88.8}], "agreement": {"margin": 2.0, "all methods": {"on_each_member's_sign": {"agree": 6, "disagree": 0}, "on_each_pair's_order": {"agree": 12, "disagree": 0, "too_close_to_tell": 3}}, "r²SCAN against r²SCAN+rVV10": {"on_each_member's_sign": {"agree": 6, "disagree": 0}, "on_each_pair's_order": {"agree": 13, "disagree": 0, "too_close_to_tell": 2}, "mean_difference": -3.43, "mean_absolute_difference_as_percent_of_the_mean_size": 3.9, "mean_absolute_difference_in_changes_between_members_as_percent_of_their_mean_size": 3.2}, "PBEsol against r²SCAN+rVV10": {"on_each_member's_sign": {"agree": 6, "disagree": 0}, "on_each_pair's_order": {"agree": 12, "disagree": 0, "too_close_to_tell": 3}, "mean_difference": -2.93, "mean_absolute_difference_as_percent_of_the_mean_size": 3.3, "mean_absolute_difference_in_changes_between_members_as_percent_of_their_mean_size": 9.0}, "LDA against r²SCAN+rVV10": {"on_each_member's_sign": {"agree": 6, "disagree": 0}, "on_each_pair's_order": {"agree": 12, "disagree": 0, "too_close_to_tell": 3}, "mean_difference": 0.433, "mean_absolute_difference_as_percent_of_the_mean_size": 0.8, "mean_absolute_difference_in_changes_between_members_as_percent_of_their_mean_size": 11.8}, "HSE06 against r²SCAN+rVV10": {"on_each_member's_sign": {"agree": 6, "disagree": 0}, "on_each_pair's_order": {"agree": 12, "disagree": 0, "too_close_to_tell": 3}, "mean_difference": -3.45, "mean_absolute_difference_as_percent_of_the_mean_size": 3.9, "mean_absolute_difference_in_changes_between_members_as_percent_of_their_mean_size": 12.1}}}, {"quantity": "the polarisation that reverses by the layered hexagonal structure, in μC/cm²", "methods_and_checks": ["DFT, from structures that the learned potential PET-MAD proposed. Each semilocal functional has its own relaxations, and any other method is a single point on those of r²SCAN+rVV10. The nearest checks against measurements follow, for r²SCAN+rVV10. The polarisation, against the remanent one of AlScN, AlBN, AlYN, AlGdN, GaScN and ZnMgO films: 7% off on 15 values (mark 10%); the changes are 37% off; 6 of 6 go the right way. This met our marks."], "members": [{"member": "n = 0 (Al48N48)", "r²SCAN+rVV10": 135.0, "r²SCAN": 134.7, "PBEsol": 133.8, "LDA": 136.0}, {"member": "n = 2 (Al44Mg2Ge2N48)", "r²SCAN+rVV10": 134.5, "r²SCAN": 134.2, "PBEsol": 133.4, "LDA": 135.5}, {"member": "n = 4 (Al40Mg4Ge4N48)", "r²SCAN+rVV10": 134.1, "r²SCAN": 133.8, "PBEsol": 133.0, "LDA": 135.1}, {"member": "n = 6 (Al36Mg6Ge6N48)", "r²SCAN+rVV10": 133.1, "r²SCAN": 132.8, "PBEsol": 132.1, "LDA": 134.3}, {"member": "n = 8 (Al32Mg8Ge8N48)", "r²SCAN+rVV10": 132.8, "r²SCAN": 132.4, "PBEsol": 131.7, "LDA": 134.0}, {"member": "n = 12 (Al24Mg12Ge12N48)", "r²SCAN+rVV10": 130.6, "r²SCAN": 130.3, "PBEsol": 129.6, "LDA": 131.9}], "agreement": {"margin": 0.3, "all methods": {"on_each_member's_sign": {"agree": 6, "disagree": 0}, "on_each_pair's_order": {"agree": 14, "disagree": 0, "too_close_to_tell": 1}}, "r²SCAN against r²SCAN+rVV10": {"on_each_member's_sign": {"agree": 6, "disagree": 0}, "on_each_pair's_order": {"agree": 14, "disagree": 0, "too_close_to_tell": 1}, "mean_difference": -0.317, "mean_absolute_difference_as_percent_of_the_mean_size": 0.2, "mean_absolute_difference_in_changes_between_members_as_percent_of_their_mean_size": 1.8}, "PBEsol against r²SCAN+rVV10": {"on_each_member's_sign": {"agree": 6, "disagree": 0}, "on_each_pair's_order": {"agree": 14, "disagree": 0, "too_close_to_tell": 1}, "mean_difference": -1.08, "mean_absolute_difference_as_percent_of_the_mean_size": 0.8, "mean_absolute_difference_in_changes_between_members_as_percent_of_their_mean_size": 4.6}, "LDA against r²SCAN+rVV10": {"on_each_member's_sign": {"agree": 6, "disagree": 0}, "on_each_pair's_order": {"agree": 14, "disagree": 0, "too_close_to_tell": 1}, "mean_difference": 1.12, "mean_absolute_difference_as_percent_of_the_mean_size": 0.8, "mean_absolute_difference_in_changes_between_members_as_percent_of_their_mean_size": 8.2}}}]}